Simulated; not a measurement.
{"formula": "Ti3MoN4", "space_group": "Pm-3m", "property": "surface energy and work function", "of": {"face": "(1 1 0)", "termination": "half a plane of Ti2N2, with TiMoN2 at 1.50 Å beneath it as cut"}, "method": {"name": "r²SCAN on a slab", "program": "dft", "known_error": "In our r²SCAN tests, work functions were 0.2 eV too low on average and up to 0.7 (37 faces of 16 crystals), and five elements' mean surface energies within 21% of measurement; compounds' are untested."}, "notes": ["The surface stress is rough: in our test on one face of a metal, it went from 0.8 to 1.9 N/m with the mesh and the thickness.", "The cut leaves half of one plane on each side, and a face that ends in a whole plane can have very different values.", "The cut breaks 31.3 Ti–Ti (3.01 Å), 23.4 Ti–Mo (3.01 Å), 23.4 Ti–N (2.13 Å) and 7.8 Mo–N (2.13 Å) bonds per nm², for the two new faces together.", "The slab is bare and stoichiometric. A learned potential (PET-OMat) chose its cut and starting positions, from which r²SCAN relaxed it, with its middle held. A reconstruction may have been missed, and no other thickness was tried."], "caution": "Some of these results are doubtful; see the notes after them.", "values": {"surface_energy_J_per_m2": 2.06, "work_function_eV": 3.2, "tensile_surface_stress_averaged_over_directions_N_per_m": 4.3, "outer_atoms_move_out_from_slab_middle_A": {"Ti": -0.22, "N": 0.04}}, "structure": {"cell": {"a": 4.254}, "sites": [["Ti", "3c", 0, 0.5, 0.5], ["Mo", "1a", 0, 0, 0], ["N", "1b", 0.5, 0.5, 0.5], ["N", "3d", 0.5, 0, 0]], "relaxed_in": "r²SCAN", "starting_structure": "an ordered model of a disordered alloy, made by putting other elements into a structure from the Materials Project or the Crystallography Open Database and relaxing it with the learned potential PET-OMat", "slab": {"atoms": 32, "thickness_A": 12.0, "surface_cell": {"a": 4.25, "b": 6.02, "gamma": 90.0}}}, "ground_state": {"method": "r²SCAN", "program": "dft", "energy_above_hull_meV_per_atom": 95, "magnetic_order": "none"}, "notes_on_the_results": {"notes": ["Relaxed in a learned potential, the crystal itself gains a little by distorting, which may have lowered this surface energy by up to 0.16 J/m²."]}, "run_times": {"this_property": ["The learned potential PET-OMat, first guess at the structure, which DFT may not use (8 atoms): 8 s on 4 vCPUs (AMD EPYC).", "The learned potential PET-OMat, screening and relaxations of candidate slabs, 4 runs (at most 112 atoms): from 24 s (1 face) to 44 s (7 faces) on 16 vCPUs (Intel Xeon), summing to 2.2 min.", "r²SCAN relaxation in a fixed cell, 5 runs (cell with vacuum): from 46 s (32 atoms, 54 k-points, 6 steps) to 1.9 min (64 atoms, 27 k-points, 7 steps) on 16 vCPUs (AMD EPYC), summing to 7.0 min.", "r²SCAN single point, 5 runs (cell with vacuum): from 45 s (32 atoms, 117 k-points) to 1.9 min (64 atoms, 65 k-points) on 16 vCPUs, summing to 6.9 min.", "r²SCAN single point, 3 runs (8 atoms): from 30 s (2,574 k-points) to 32 s (2,730 k-points) on 4 vCPUs (AMD EPYC), summing to 93 s.", "Together these used 4.4 vCPU-hours.", "These runs were for 5 cuts of its faces together."]}}